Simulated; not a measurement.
{"formula": "Cs2NiU3O12", "space_group": "R-3m", "property": "orbital make-up of the electronic states", "method": {"name": "r²SCAN+U (U = 2.4 eV on Ni and 1 eV on uranium), with Löwdin's projections of the states", "program": "dft", "known_error": "We haven't tested it with a U on an f shell, and without a U another choice of orbitals often changes a share by 10 to 60% of itself, and typically moves a centre by 0.1 eV, or by 0.3 for an early metal's d and 0.7 for a metal's p."}, "notes": ["The DFT code projects the states on free atoms' orbitals, made orthogonal by Löwdin's method, and our own script averages over energy, so counts and shares are approximate.", "A shell's centre is the mean energy of the middle 80% of its filled states, over all its element's atoms, and its marks are the means around their 10% and 90% points. Its count includes its share of the bonds, so a formally empty shell has one too.", "What a shell has below the lowest energy that is counted, as in the 2s bands of N, O and F, is left out, so its count can be short.", "Energies are from the valence-band top, and states are counted down to −12 eV, or −17 for Cs 5p. A shell may have gaps between its marks, so its centre is a mean and needn't be a level. Weight in a distant band can pull a mark far out, and the centre too.", "The U lowers the filled states of the shell that it acts on and raises the empty ones, so these figures depend on its size.", "In reality the 5f states of U are much changed by spin–orbit coupling and by correlation, which are left out, so their figures are only a rough guide.", "The shares of the highest filled and the lowest empty state are means over any states that are degenerate with them. Those within 0.3 eV can differ, since a flatter band nearby can outweigh that state.", "The rest of the states lies in shells that aren't named, such as most elements' outer s, or in no orbital, as between the atoms. Most metals' empty p shells aren't projected on, so their neighbours' counts and shares take in part of that weight.", "The empty d shell of Cs isn't projected on, so the other atoms' shares take in part of that weight.", "The d shell of U is wide enough to take in part of the neighbours' states, so its weight in the filled states can be too high.", "These states are calculated without spin–orbit coupling, which would split Cs 5p.", "The remaining notes are on the crystal's structure and ground state.", "In our tests on UO₂, CeO₂ and CeF₃, the gap in r²SCAN+U was about 1 to 3 eV too narrow (against the measured gaps in Chen and Kaltsoyannis, J. Phys. Chem. C 126, 11426, 2022; Lukens et al., Chemical Science, 2023; and Itoh et al., Journal of Luminescence, 2009).", "With spin–orbit coupling a gap in r²SCAN+U is usually too narrow, so it needn't be nearer the real one than the gap without."], "values": {"filled_shells": {"Cs 5p": {"electrons_per_atom": 5.9, "centre_eV": -6.58, "lower_mark_eV": -6.8, "upper_mark_eV": -6.1}, "Ni 3d": {"electrons_per_atom": 7.9, "centre_eV": -4.04, "lower_mark_eV": -5.1, "upper_mark_eV": -1.4}, "U 6d": {"electrons_per_atom": 1.7, "centre_eV": -3.26, "lower_mark_eV": -5.2, "upper_mark_eV": -1.8}, "U 5f": {"electrons_per_atom": 2.4, "centre_eV": -2.02, "lower_mark_eV": -3.4, "upper_mark_eV": -0.7}, "O 2p": {"electrons_per_atom": 4.6, "centre_eV": -2.22, "lower_mark_eV": -4.5, "upper_mark_eV": -0.5}}, "shares_within_0.3_eV_of_the_valence_band_top_percent": {"O 2p": 84, "U 5f": 8, "Ni 3d": 1, "the rest": 7}, "shares_within_0.3_eV_of_the_conduction_band_bottom_percent": {"Ni 3d": 41, "O 2p": 28, "U 5f": 22, "U 6d": 3, "the rest": 7}, "shares_of_the_highest_filled_state_percent": {"O 2p": 78, "U 5f": 12, "the rest": 11}, "shares_of_the_lowest_empty_state_percent": {"Ni 3d": 39, "U 5f": 28, "O 2p": 26, "U 6d": 1, "the rest": 7}}, "structure": {"cell": {"a": 7.832, "c": 17.339}, "sites": [["Cs", "6c", 0, 0, 0.3718], ["Ni", "3a", 0, 0, 0], ["U", "9d", 0.5, 0, 0.5], ["O", "18h", 0.1131, 0.8869, 0.9395], ["O", "18h", 0.1273, 0.8727, 0.1996]], "relaxed_in": "r²SCAN+U (U = 2.4 eV on Ni and 1 eV on uranium)", "starting_structure": "a calculated one from the Alexandria database"}, "ground_state": {"method": "r²SCAN+U", "program": "dft", "energy_above_hull_meV_per_atom": 67, "magnetic_order": "none"}, "notes_on_the_results": {"notes": ["The highest energy at which Cs 5p holds most of the states is −6.42 eV, and the next band begins 0.60 eV above that."]}, "run_times": {"this_property": ["r²SCAN+U single point with density of states (18 atoms, 4×4×4 k-mesh, 9×9×9 k-mesh for the density of states): 34 s on 16 vCPUs (Intel Xeon)."]}}